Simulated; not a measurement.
{"formula": "Cs2TcBr5Cl", "space_group": "I4mm", "property": "effective masses", "method": {"name": "r²SCAN+rVV10 without spin–orbit coupling or phonons, as the bare bands' conductivity masses, averaged over each edge's carriers at 300 K", "program": "The DFT code and BoltzTraP2 26.3.1", "known_error": "We have no test on magnets, whose masses depend strongly on the functional."}, "notes": ["A carrier's mass is the harmonic mean over directions.", "The distance to the next band is the least at one k-point, among the states within 0.1 eV of the edge.", "The masses are averaged over magnetic domains.", "The moments are held in their order, which a real crystal may have lost at 300 K. Another order, even of nearly the same energy, can halve or double a heavy mass.", "The remaining notes are on the crystal's structure and ground state.", "Without a U, the gap in r²SCAN+rVV10 of a compound with moments on an open d shell can be several times too narrow.", "r²SCAN+rVV10 can choose the wrong magnetic order, or give one to a crystal that really has none."], "structure": {"cell": {"a": 7.454, "c": 10.611}, "sites": [["Cs", "4b", 0, 0.5, 0], ["Tc", "2a", 0, 0, 0.2489], ["Br", "2a", 0, 0, 0.4866], ["Br", "8c", 0.2396, 0.2396, 0.2497], ["Cl", "2a", 0, 0, 0.0254]], "relaxed_in": "r²SCAN+rVV10", "starting_structure": "a calculated one from the Alexandria database"}, "values": {"electron_mass_mₑ": 2.9, "electron_masses_by_direction_mₑ": {"in the ab plane": 3.8, "along c": 2.0}, "electron_density_of_states_mass_mₑ": 3.5, "effective_density_of_conduction_states_at_300_K_per_cm3": 1.6e+20, "distance_to_the_next_conduction_band_of_its_spin_eV": 0.04, "hole_mass_mₑ": 2.4, "hole_masses_by_direction_mₑ": {"in the ab plane": 1.9, "along c": 5.8}, "hole_density_of_states_mass_mₑ": 5.0, "effective_density_of_valence_states_at_300_K_per_cm3": 2.8e+20, "distance_to_the_next_valence_band_of_its_spin_eV": 0.0}, "ground_state": {"method": "r²SCAN+rVV10", "program": "dft", "energy_above_hull_meV_per_atom": 2, "magnetic_order": "antiferromagnetic"}, "notes_on_the_results": {"notes": ["The magnetic cell is twice as large as the crystal's primitive cell. That folds the bands, so the next band can be the same one, brought from another wavevector."]}, "run_times": {"this_property": ["r²SCAN+rVV10 single point with band energies, 5 runs (18 atoms, 64 k-points, spin-polarised): from 73 s (bands at 26 k-points) to 5.3 min (bands at 253 k-points) on 16 vCPUs (Intel Xeon), summing to 17 min.", "BoltzTraP2, band interpolation and Boltzmann transport (18 atoms, 28 bands, 407 irreducible k-points): 6 s on 4 vCPUs (AMD EPYC).", "Together these used 4.5 vCPU-hours."]}}